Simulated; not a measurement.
{"formula": "CaMoO4", "space_group": "I4_1/a", "property": "the optical frequencies, with the atoms that move in each", "method": {"name": "lattice dynamics at Γ, starting from the crystal as relaxed in vdW-DF3-opt2", "program": "VASP 6.6.1", "run_in": "vdW-DF3-opt2", "as_run": ["VASP calculated the vibrations at Γ from displacements in vdW-DF3-opt2, for the relaxed crystal."], "in_general": "The harmonic frequencies at the zone centre of the primitive cell are calculated in the ground state's own method and magnetic order, for a metal or an insulator. They leave out the longitudinal shift, anharmonicity and the rest of the zone, so they can't show that a crystal is stable. Against 15 or more crystals' measurements, r²SCAN's and HSE06's highest frequency was typically 2 or 3% off, more if soft. Our DFT code gives the force constants, or VASP the forces on displaced atoms, from which our own scripts take them. The scripts impose the crystal's symmetry and the acoustic sum rule, and find the modes."}, "notes": ["VASP calculated the vibrations at Γ from displacements in vdW-DF3-opt2, for the relaxed crystal."], "structure": {"origin_choice": 2, "cell": {"a": 5.219, "c": 11.352}, "sites": [["Ca", "4a", 0, 0.25, 0.125], ["Mo", "4b", 0, 0.25, 0.625], ["O", "16f", 0.1521, 0.0061, 0.7104]], "relaxed_in": "vdW-DF3-opt2", "starting_structure": "a measured one from the Crystallography Open Database"}, "values": {"lowest_optical_vibration_at_Γ_in_cm⁻¹": 109, "highest_vibration_at_Γ_without_the_longitudinal_shift_in_cm⁻¹": 866}, "notes_on_the_results": {"notes": ["Optical vibrations at Γ in cm⁻¹, each with the element that has the largest share of its kinetic energy: 109 (73% Mo), 145 (×2, 62% Mo), 145 (×2, 95% O), 190 (59% Ca), 191 (×2, 84% Ca), 204 (×2, 75% Ca), 208 (100% O), 217 (92% Ca), 238 (77% O), 259 (100% O), 271 (×2, 87% O), 307 (×2, 86% O), 312 (100% O), 323 (95% O), 384 (96% O), 396 (×2, 94% O), 420 (96% O), 420 (100% O), 761 (83% O), 780 (×2, 78% O), 782 (×2, 80% O), 829 (78% O), 864 (100% O), 866 (100% O). In a polar crystal these are the transverse frequencies.", "Each element's frequency in cm⁻¹, if one of its atoms moved in every primitive cell, all in step, with the other atoms held, as a root mean square over sites and directions: Ca 198, Mo 383 and O 498. The root mean square of all the frequencies at Γ, with the three acoustic ones as zero, is 443 cm⁻¹."]}, "run_times": {"this_calculation": ["VASP, vdW-DF3-opt2 forces in one displaced cell for Γ phonons, 10 runs (12 atoms, 75 k-points): 88 s to 2.6 min each on 16 vCPUs, summing to 21 min."]}}